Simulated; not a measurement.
{"formula": "LiBr", "space_group": "Fm-3m", "property": "the elastic constants, and the bulk, shear and Young's moduli", "method": {"name": "small strains, starting from the crystal as relaxed in AM05", "program": "VASP 6.6.1", "run_in": "AM05", "as_run": ["VASP strained the relaxed crystal, in AM05."], "in_general": "The cell is strained slightly along each independent direction, its atoms are relaxed, and the elastic constants are read from the stresses, in the ground state's own method and magnetic order. The moduli are Hill's means for a dense polycrystal at 0 K. They say how a perfect crystal gives at first, and nothing of when it yields or breaks. Our DFT code, VASP or ABINIT gives the forces and stresses, and our own scripts fit the constants to them. Outside our DFT code they also relax the atoms, and they correct VASP's stress for its cutoff."}, "notes": ["VASP strained the relaxed crystal, in AM05."], "values": {"bulk_modulus_in_GPa": 25, "shear_modulus_in_GPa": 17, "Young's_modulus_in_GPa": 41}, "structure": {"cell": {"a": 5.473}, "sites": [["Li", "4a", 0, 0, 0], ["Br", "4b", 0.5, 0.5, 0.5]], "relaxed_in": "AM05", "starting_structure": "a measured one from the Crystallography Open Database"}, "notes_on_the_results": {"notes": ["Elastic constants in GPa (atoms relaxed under strains of about 1%): C₁₁ = 44.0, C₁₂ = 15.6, C₄₄ = 18.9.", "A polycrystal, by Hill's mean: bulk modulus 25.1 GPa, shear modulus 16.9 GPa, Young's modulus 41.3 GPa, Poisson's ratio 0.23."]}, "run_times": {"this_calculation": ["The learned potential PET-OMat, finite-difference Hessian to precondition DFT's relaxation, 2 runs (2 atoms): 1 s each on 4 vCPUs (AMD EPYC).", "VASP, AM05 relaxation in a fixed cell for the elastic constants, 2 runs (2 atoms, 432 k-points, 1 step): 10 to 13 s each on 16 vCPUs.", "Together these used 6.3 vCPU-minutes."]}}